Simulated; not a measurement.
{"formula": "TmTe", "space_group": "Fm-3m", "property": "the optical frequencies, with the atoms that move in each", "method": {"name": "lattice dynamics at Γ, starting from the crystal as relaxed in PBEsol", "program": "our DFT code", "run_in": "PBEsol", "as_run": ["Our DFT code calculated the vibrations at Γ by perturbation theory in PBEsol, for the relaxed crystal, in its magnetic order."], "in_general": "The harmonic frequencies at the zone centre of the primitive cell are calculated in the ground state's own method and magnetic order, for a metal or an insulator. They leave out the longitudinal shift, anharmonicity and the rest of the zone, so they can't show that a crystal is stable. Against 15 or more crystals' measurements, r²SCAN's and HSE06's highest frequency was typically 2 or 3% off, more if soft. Our DFT code gives the force constants, or VASP the forces on displaced atoms, from which our own scripts take them. The scripts impose the crystal's symmetry and the acoustic sum rule, and find the modes.", "caveats": ["The ground state's runs didn't search the filling of the open d or f shell, so a state of lower energy, perhaps with a gap, may have been missed.", "Its ground states have the 4f electrons of Tm in the valence, without multiplets, so a moment is a spin moment alone. The real Tm²⁺ ion also has a larger orbital moment."]}, "notes": ["Our DFT code calculated the vibrations at Γ by perturbation theory in PBEsol, for the relaxed crystal, in its magnetic order."], "structure": {"cell": {"a": 6.15}, "sites": [["Tm", "4a", 0, 0, 0], ["Te", "4b", 0.5, 0.5, 0.5]], "relaxed_in": "PBEsol", "starting_structure": "a measured one from the Crystallography Open Database"}, "values": {"lowest_optical_vibration_at_Γ_in_cm⁻¹": 133, "highest_vibration_at_Γ_without_the_longitudinal_shift_in_cm⁻¹": 133}, "notes_on_the_results": {"notes": ["Optical vibrations at Γ in cm⁻¹: 133 (×3). Its kinetic energy is 57% Te and 43% Tm.", "Each element's frequency in cm⁻¹, if one of its atoms moved in every primitive cell, all in step, with the other atoms held, as a root mean square over sites and directions: Tm 87 and Te 100. The root mean square of all the frequencies at Γ, with the three acoustic ones as zero, is 94 cm⁻¹."]}, "run_times": {"this_calculation": ["Our DFT code, PBEsol DFPT Γ-point phonons with their ground state (2 atoms, 15×15×15 k-mesh, spin-polarised): 92 s on 16 vCPUs (Intel Xeon)."]}}